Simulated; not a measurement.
{"formula": "SrAg2SnSe4", "space_group": "I222", "property": "infrared spectrum", "method": {"name": "r²SCAN+rVV10, from the harmonic vibrations at Γ and the Born charges, with the response to a field in r²SCAN", "program": "dft", "known_error": "In our tests of r²SCAN on 200 measured infrared and Raman lines of 41 crystals, half of the frequencies were within 1.6% and nine in ten within 7%, soft ones worst, but no intensity was compared with a measurement."}, "notes": ["By symmetry, the optical modes are 4A, seen in Raman spectra alone; and 5B1 + 6B2 + 6B3, seen in both Raman and infrared spectra.", "Only a few kinds of bond are examined in naming a mode's motion, so it may also stretch others.", "The lines are at their harmonic, transverse frequencies. Stability away from Γ wasn't calculated. Intensities are areas, averaged over directions and for a mole of the formula as it's written. A relative one has the largest as 100, and is null where symmetry forbids the line. Brackets give the direction of the field that is absorbed. Only the main shares of the kinetic energy are given.", "The values leave out spin–orbit coupling.", "The remaining notes are on the crystal's structure and ground state.", "r²SCAN+rVV10 puts Cu's and Ag's filled d levels too high, so such a compound's gap is typically 0.6 to 1.1 eV too narrow, and can close."], "caution": "Some of these results are doubtful; see the notes after them.", "values": {"infrared_active_lines": 17, "strongest_line_cm-1": null}, "structure": {"cell": {"a": 7.175, "b": 7.374, "c": 8.004}, "sites": [["Ag", "4i", 0, 0, 0.316], ["Sr", "2b", 0.5, 0, 0], ["Sn", "2d", 0, 0.5, 0], ["Se", "8k", 0.2046, 0.2999, 0.1806]], "relaxed_in": "r²SCAN+rVV10", "starting_structure": "a calculated one, made by putting other elements into a structure from the Materials Project or the Crystallography Open Database and relaxing it with the learned potential PET-OMat"}, "ground_state": {"method": "r²SCAN+rVV10", "program": "dft", "energy_above_hull_meV_per_atom": 10, "magnetic_order": "none"}, "notes_on_the_results": {"notes": ["In r²SCAN+rVV10 the gap is only 0.16 eV, under the 0.3 eV that we ask of an infrared spectrum. So the spectrum's numbers are only as calculated, and none but the number of lines counts as a value.", "The Born charges, as means over directions and each element's atoms, are 1.13 for Ag, 2.76 for Sr, 2.96 for Sn and −2.00 for Se. A line's dipole needn't follow from the mean Born charges, since their principal values run from 0.57 to 1.53 for Ag and from −2.55 to −1.55 for Se."]}, "run_times": {"this_property": ["r²SCAN+rVV10 finite-difference Γ-point phonons with their ground state (8 atoms, 192 k-points): 1.7 min on 16 vCPUs (AMD EPYC).", "r²SCAN DFPT permittivity and Born charges with their ground state (8 atoms, 192 k-points, further k-points of its own for the field's response): 67 s on 16 vCPUs (AMD EPYC).", "Together these used 45 vCPU-minutes."]}}